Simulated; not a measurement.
{"formula": "TiSi2", "space_group": "P6_222", "property": "lattice thermal conductivity", "of": {"temperature_K": 600}, "method": {"name": "the phonons' Boltzmann equation with three-phonon, four-phonon and isotope scattering but none by electrons, and wave-like tunnelling between branches, on forces from r²SCAN", "program": "The DFT code, phono3py 4.13 and FourPhonon 1.3, with our own scripts for the force constants", "known_error": "In our test on six metals, against the lattice's part in published calculations that have the electrons' scattering, three came within 15% and three were about 2 to 4 times too high, and four carbides and nitrides that we checked for their high values were 4 to 9 times too high."}, "notes": ["The conductivity is a mean over directions, for the perfect lattice as it is at 0 K, whether or not that survives to this temperature.", "The force constants were fitted to the forces in 100 randomly displaced supercells, without the long-range forces of Born charges, which need a gap.", "In r²SCAN the crystal has no gap, or one of under 0.1 eV. Heat that electrons carry, which is most of a good metal's, is left out, and so is their scattering of phonons. In our test, InAs, InSb and black phosphorus, whose calculated gaps are under 0.1 eV, came within 13% of their measured conductivities. Cu, TiC and θ-TaN came within 15% of the lattice's part in published calculations that have that scattering, but W was 4 times as high. Al was about 2 to 3.5 times as high as published even without it. TiN, HfN, TaC and NbC, which were checked for their high values, were 4 to 9 times as high as published lattice parts.", "The strongest bonds set the cubic forces' share, which says little of a loosely held atom.", "The carriers' medians are weighted by the heat that each mode carries, and that of the free path needn't be the product of the other two. These medians follow whichever modes still carry the heat, so more scattering can raise them.", "Branches are counted from the lowest at each wavevector.", "The phonons' mesh has 1,089 wavevectors, and a listed mode's share of the heat is that of all its equivalent wavevectors together. The modes nearest Γ also stand for the longer waves that the mesh misses, so their shares, and those of the lowest frequencies, depend on the mesh. The four-phonon rates are sampled at random, so the lifetime and share of a mode that is scattered mostly that way can be far off.", "Tunnelling between branches is in the conductivity, and is left out of the shares of the heat and of the medians.", "The grains' walls are taken to scatter every phonon. The values by axis within one grain have the bulk crystal's tunnelling.", "The heat capacity and the diffusivity too are the vibrations' alone.", "The supercells' electrons are smeared by 0.2 eV, which weakens any anomaly that comes from the Fermi surface.", "Wavevectors q are in the reciprocal axes of the conventional cell."], "caution": "Some of these results are doubtful; see the notes after them.", "structure": {"cell": {"a": 4.708, "c": 6.555}, "sites": [["Ti", "3c", 0.5, 0, 0], ["Si", "6i", 0.1615, 0.323, 0]], "relaxed_in": "r²SCAN", "starting_structure": "a calculated one from the Materials Cloud three-dimensional crystals database, as copied in the data set Massive Atomic Diversity"}, "values": {"conductivity_W_per_m_K": 9.8, "conductivity_by_axis_W_per_m_K": {"a": 9.2, "b": 9.2, "c": 11}, "isotopically_pure_conductivity_W_per_m_K": 10, "conductivity_in_100_nm_grains_W_per_m_K": 7.5, "conductivity_by_axis_within_one_100_nm_grain_W_per_m_K": {"a": 7.2, "b": 7.2, "c": 8.1}, "frequency_below_which_heat_is_carried_in_100_nm_grains_cm-1": {"50%": 160, "90%": 286}, "percent_of_heat_by_the_lowest_three_branches_in_100_nm_grains": 61, "lattice_thermal_diffusivity_mm2_per_s": 3.4, "isochoric_heat_capacity_MJ_per_m3_K": 2.85, "heat_carriers": {"median_free_path_nm": 19, "median_speed_km_per_s": 4.3, "median_lifetime_ps": 4.2, "percent_of_heat_capacity_that_carries_half_the_heat": 1.9}, "frequency_below_which_heat_is_carried_cm-1": {"50%": 135, "90%": 267}, "percent_of_heat_by_frequency_cm-1": {"0 to 50": 10, "50 to 100": 22, "100 to 150": 24, "150 to 200": 19, "200 to 250": 12, "250 to 300": 6, "300 to 350": 4, "over 350": 2}, "percent_of_heat_by_branch": {"1": 25, "2": 19, "3": 24, "4": 7, "5": 4, "6": 2, "7 to 27": 18}, "modes_that_carry_the_most_heat": [{"branch": 3, "at": "q = (1/11, 0, 1/9)", "equivalent_wavevectors": 12, "frequency_cm-1": 78, "speed_km_per_s": 8.0, "lifetime_ps": 13, "percent_of_heat": 4.9}, {"branch": 1, "at": "q = (1/11, 0, 0)", "equivalent_wavevectors": 6, "frequency_cm-1": 36, "speed_km_per_s": 4.8, "lifetime_ps": 44, "percent_of_heat": 4.0}, {"branch": 3, "at": "q = (1/11, 0, 0)", "equivalent_wavevectors": 6, "frequency_cm-1": 66, "speed_km_per_s": 8.7, "lifetime_ps": 9.0, "percent_of_heat": 2.6}, {"branch": 1, "at": "q = (0, 0, 1/9)", "equivalent_wavevectors": 2, "frequency_cm-1": 27, "speed_km_per_s": 5.0, "lifetime_ps": 97, "percent_of_heat": 2.4}, {"branch": 2, "at": "q = (0, 0, 1/9)", "equivalent_wavevectors": 2, "frequency_cm-1": 28, "speed_km_per_s": 4.6, "lifetime_ps": 120, "percent_of_heat": 2.3}, {"branch": 3, "at": "q = (1/11, 0, 2/9)", "equivalent_wavevectors": 12, "frequency_cm-1": 118, "speed_km_per_s": 8.4, "lifetime_ps": 5.3, "percent_of_heat": 1.8}, {"branch": 1, "at": "q = (1/11, 0, 1/9)", "equivalent_wavevectors": 12, "frequency_cm-1": 50, "speed_km_per_s": 5.3, "lifetime_ps": 9.2, "percent_of_heat": 1.6}, {"branch": 2, "at": "q = (1/11, 0, 1/9)", "equivalent_wavevectors": 12, "frequency_cm-1": 58, "speed_km_per_s": 6.1, "lifetime_ps": 6.9, "percent_of_heat": 1.6}], "heat_capacity_weighted_anharmonic_linewidth_percent_of_frequency": 0.86, "cubic_forces_at_classical_thermal_displacements_percent_of_harmonic": 22, "four_phonon_percent_of_heat_carrying_phonons_scattering": 20, "tunnelling_percent_of_conductivity": 5}, "ground_state": {"method": "r²SCAN", "program": "dft", "energy_above_hull_meV_per_atom": 38, "magnetic_order": "none"}, "notes_on_the_results": {"notes": ["The conductivity would be 48% higher without four-phonon scattering, and unchanged in the relaxation-time approximation. The rise without four-phonon scattering is more than those collisions' share suggests, partly since it rests on modes with little other scattering, which are sampled coarsely.", "Our own correction for the longest sound waves, which phono3py's mesh samples poorly, gives 9% of the conductivity.", "Tunnelling isn't calculated again for the mean values without four-phonon scattering, with one isotope of each element and in grains, but is held at 0.51 W/(m K).", "By the fitted force constants, the lowest optical mode at Γ is 147 cm⁻¹, moving the atoms mostly perpendicular to c, with 54% of its kinetic energy on Si and 46% on Ti; and the lowest mode of the waves that double the cell, at A, is 100 cm⁻¹, moving the atoms mostly perpendicular to c, with 60% of its kinetic energy on Si and 40% on Ti.", "A separate calculation of its harmonic spectrum, by frozen waves, found no imaginary mode at its own wavevectors.", "The remaining notes are on the crystal's structure and ground state.", "The crystal lies 38 meV per atom above another structure of this formula, one from the Materials Project in space group Cmcm.", "Another structure of this formula, a measured one (COD 1532210) in space group Fddd, lies 15 meV per atom below the crystal."]}, "run_times": {"this_property": ["Drawing of randomly displaced supercells: 1 s on 4 vCPUs (AMD EPYC).", "r²SCAN single point, 100 runs: from 9 s (27 atoms, 54 k-points) to 48 s (45 atoms, 96 k-points) on 16 vCPUs (AMD EPYC), summing to 32 min.", "r²SCAN single point, 4 runs (27 atoms, 3×3×3 k-mesh): 16 to 21 s each on 4 vCPUs (AMD EPYC), summing to 71 s.", "phono3py and FourPhonon, phonon Boltzmann transport with three-phonon scattering and randomly sampled four-phonon processes, after a fit of force constants to given forces (9 atoms, 1,089 three-phonon q-points): 3.3 min on 16 vCPUs (AMD EPYC).", "Together these used 9.4 vCPU-hours."]}}